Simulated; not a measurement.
{"formula": "EuAu3(CN)6·3H2O", "space_group": "P6_3/mcm", "property": "magnetic moments under pressure", "method": {"name": "r²SCAN+rVV10, from cells of slightly less and more volume with the shape and atoms relaxed, at 0 K", "program": "dft", "known_error": "In our tests of r²SCAN on three strongly magnetic metals, the net moment's fall with pressure was within 12% of the measured one in two of them, but three times too small in YFe₂, and in 29 crystals whose d ln m/d ln V was 1 or more, another meta-GGA found no magnetic order in half, and typically differed by a factor of two in the rest."}, "notes": ["The values leave out spin–orbit coupling.", "The remaining notes are on the crystal's structure and ground state.", "r²SCAN can make the volume of a compound of divalent Eu 5% too small. It also binds trivalent Eu too weakly, by about 0.6 eV for each Eu atom beyond its usual error, in our test against measurement."], "caution": "The crystal's structure or ground state is in some doubt; see the notes after the results.", "structure": {"cell": {"a": 6.277, "c": 19.092}, "sites": [["Eu", "2a", 0, 0, 0.25], ["Au", "6f", 0.5, 0, 0], ["C", "12k", 0.361, 0, 0.0932], ["O", "6g", 0.6173, 0, 0.25], ["N", "12k", 0.2767, 0, 0.1473], ["H", "12k", 0.4755, 0, 0.7093]], "relaxed_in": "r²SCAN+rVV10", "starting_structure": "a measured one from the Crystallography Open Database"}, "values": {"log_moment_slope_with_log_volume": -0.01, "hydrostatic_bulk_modulus_GPa": 29.2}, "ground_state": {"method": "r²SCAN+rVV10", "program": "dft", "energy_above_hull_meV_per_atom": 274, "magnetic_order": "ferromagnetic", "kind_of_order_is_decided_in_this_method": false}, "notes_on_the_results": {"notes": ["With 2% less and more volume (steps of 0.02 in ln V), and the shape and atoms relaxed, in the same magnetic order, the pressure changes by +0.62 and −0.54 GPa, which is a bulk modulus of 29.2 GPa. Each 1% of volume changes a by 0.58% and c by −0.15%.", "The integral of the spin density's size, which is 0.26 μB per atom, changes by +0.03% when squeezed and by −0.02% when stretched, so d ln m/d ln V is −0.01. The net moment changes by +0.004 and −0.003 μB per formula unit.", "The remaining notes are on the crystal's structure and ground state.", "Its volume ends 7% smaller than in the measured structure from which it began.", "Its Eu has a moment of about 6 μB, which marks it as trivalent, or nearly so. The real trivalent ion has no moment in its ground state, since its orbital moment, which is left out here, cancels its spin. r²SCAN+rVV10 also puts its one empty majority-spin 4f level at or just above the Fermi level, which closes any real gap or makes it far too narrow.", "The magnetic order is undecided, since the lowest states are too close to rank with confidence.", "A distortion to a lower symmetry shifts atoms by up to 0.02 Å, which is averaged out in the structure that is given.", "The ground state's Fermi level lies about 0.2 eV below a gap of about 1.7 eV, with 2 holes between them for every 50 atoms. A functional without exact exchange, or a high symmetry, can spread out a carrier that the real crystal traps. r²SCAN puts europium's filled 4f states too high, which often closes a gap, and then makes its magnetic order unreliable. In that functional the crystal's electrons nearly fill whole bands, so the real one may well be a semiconductor.", "r²SCAN+rVV10 can choose the wrong magnetic order in a metal."]}, "run_times": {"this_property": ["r²SCAN+rVV10 relaxation in a fixed cell, 8 runs (100 atoms, 72 k-points, spin-polarised): from 3.5 min (3 steps) to 8.1 min (6 steps) on 16 vCPUs (AMD EPYC), summing to 44 min."]}}